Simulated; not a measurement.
{"formula": "Pt12ZnSb3", "space_group": "P4/mmm", "property": "Bader charges", "method": {"name": "r²SCAN, with Bader's analysis of the density", "program": "our DFT code", "known_error": "In our tests on over 100 crystals, our DFT code's and VASP's mean charges of an element differed by 0.01 e in the median, and by about 0.3 e at most, in perchlorates, where our DFT code's match a calculation with all the electrons."}, "notes": ["Sites are numbered by element in the order of the structure's list, and are given only where an element's atoms differ by 0.05 e or more.", "A Bader charge is not an oxidation state: in a salt it's usually smaller, and in an alloy it also counts how the atoms share the space.", "Our own script averages the atoms' charges, and gives any maximum of the density on a bond between two like atoms of a non-metal or metalloid to those atoms.", "Electrons between the atoms, as in an electride, count as an atom's unless the density has a maximum there.", "The values leave out spin–orbit coupling."], "values": {"mean_charges_e": {"Pt": -0.33, "Zn": 0.78, "Sb": 1.08}, "charges_of_unlike_sites_e": {"Pt1": -0.24, "Pt2": -0.35, "Pt3": -0.36, "Pt4": -0.36, "Pt5": -0.31}, "mean_basin_volumes_Å3": {"Pt": 17.0, "Zn": 10.2, "Sb": 15.0}}, "structure": {"cell": {"a": 4.021, "c": 16.027}, "sites": [["Pt", "1a", 0, 0, 0], ["Pt", "1b", 0, 0, 0.5], ["Pt", "2g", 0, 0, 0.2513], ["Pt", "4i", 0, 0.5, 0.1186], ["Pt", "4i", 0, 0.5, 0.3746], ["Zn", "1c", 0.5, 0.5, 0], ["Sb", "1d", 0.5, 0.5, 0.5], ["Sb", "2h", 0.5, 0.5, 0.2355]], "relaxed_in": "r²SCAN", "starting_structure": "a calculated one from the Alexandria database"}, "ground_state": {"method": "r²SCAN", "program": "our DFT code", "energy_above_hull_meV_per_atom": 81, "magnetic_order": "none"}, "notes_on_the_results": {"notes": ["The remaining notes are on the crystal's structure and ground state.", "Spin–orbit coupling takes the ground state's density of states at the Fermi level from 0.41 to 0.31 per eV per atom."]}, "run_times": {"this_property": ["Our DFT code, r²SCAN single point with Bader charges (16 atoms, 864 k-points): 40 s on 16 vCPUs (Intel Xeon)."]}}